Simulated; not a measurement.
{"formula": "LaMgAl4", "space_group": "P6/mmm", "property": "relaxed structure and formation energy", "method": {"name": "r²SCAN", "program": "dft", "known_error": "On alloys and other crystals with few anions or none in our tests, it missed measured formation enthalpies by 0.05 eV per atom and volumes by 1.5% on average. Its competing phases and elements may have used one too. Put on one zero, their energies agreed within 0.13 meV per atom in nine of ten, but about one magnetic run in fifty ended in another state."}, "notes": ["A learned potential took the relaxation's first steps, and DFT finished it. No distortion of lower symmetry was looked for, except any that an order of spins or orbitals brings, so the crystal may be unstable against one.", "The hull is built from a list of measured and predicted phases of these elements, in the same method. Most of those were relaxed by a learned potential and then loosely by DFT, which in a few left the potential's cell as it was.", "The states at the Fermi level are averaged over about 0.1 eV.", "The formation energy is relative to double hcp La, hcp Mg and fcc Al.", "Our list of phases has no other structure of this formula, so none was compared."], "structure": {"cell": {"a": 4.601, "c": 6.967}, "sites": [["La", "1a", 0, 0, 0], ["Mg", "1b", 0, 0, 0.5], ["Al", "4h", "1/3", "2/3", 0.2945]], "relaxed_in": "r²SCAN", "before_relaxation": {"source": "a calculated one from the Open Quantum Materials Database", "space_group": "P6/mmm", "cell": {"a": 4.616, "c": 6.96}, "sites": [["La", "1a", 0, 0, 0], ["Mg", "1b", 0, 0, 0.5], ["Al", "4h", "1/3", "2/3", 0.2909]]}}, "values": {"formation_energy_eV_per_atom": -0.325, "energy_above_hull_meV_per_atom": 2, "cohesive_energy_eV_per_atom": 3.66, "band_gap_eV": 0.0, "states_at_fermi_level_per_eV_per_atom": 0.39, "unenhanced_sommerfeld_coefficient_mJ_per_K2_per_mol_of_atoms": 0.91, "density_g_per_cm3": 3.52, "volume_Å3_per_atom": 21.29, "magnetic_order": "none", "dimensions_of_bonding": 3, "is_polar": false, "nearest_neighbours_Å": {"Al–Al": 2.66, "Mg–Al": 3.02, "La–Al": 3.36}, "neighbours": {"La": "12 Al at 3.36 Å and 2 Mg at 3.48 Å", "Mg": "12 Al at 3.02 Å and 2 La at 3.48 Å", "Al": "4 Al (3 at 2.66 and 1 at 2.86 Å), 3 Mg at 3.02 Å and 3 La at 3.36 Å"}, "lowest_mixture_of_other_formulas": [{"formula": "La3Al11", "space_group": "Immm", "share_of_atoms": 0.389, "formation_energy_eV_per_atom": -0.414, "structure_is_from": "the Materials Project"}, {"formula": "LaAl3", "space_group": "P6_3/mmc", "share_of_atoms": 0.333, "formation_energy_eV_per_atom": -0.481, "structure_is_from": "the Materials Project"}, {"formula": "Mg3Al2", "space_group": "P4_132", "share_of_atoms": 0.278, "formation_energy_eV_per_atom": -0.018, "structure_is_from": "OQMD"}], "energy_above_that_mixture_meV_per_atom": 2}, "notes_on_the_results": {"notes": ["The relaxed crystal is itself among the listed phases, one from OQMD.", "No moments survive from a start with parallel spins."]}, "run_times": {"relaxation_and_ground_state": ["The learned potential PET-MAD, first guess at the structure, which DFT may not use (6 atoms): 10 s on 4 vCPUs (Intel Xeon).", "r²SCAN single point, 4 runs (6 atoms): from 3 s (320 k-points, light settings) to 18 s (100 k-points, spin-polarised) on 4 vCPUs, summing to 30 s.", "r²SCAN relaxation (6 atoms, 384 k-points, 4 steps): 12 s on 4 vCPUs (Intel Xeon Platinum 8175M).", "r²SCAN single point with band energies (6 atoms, 486 k-points, bands at 152 k-points): 13 s on 4 vCPUs (Intel Xeon Platinum 8488C).", "Together these used 4.3 vCPU-minutes."]}}